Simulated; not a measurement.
{"formula": "VPdAl2", "space_group": "P4/mmm", "property": "relaxed structure and formation energy", "method": {"name": "r²SCAN", "program": "dft", "known_error": "On magnetic metals in our tests, it missed measured formation enthalpies by 0.08 eV per atom and volumes by 2% on average. Its competing phases and elements may have used any of our builds. Put on one zero, their energies agreed within 0.13 meV per atom in nine of ten, but about one magnetic run in fifty ended in another state."}, "notes": ["A learned potential took the relaxation's first steps, and DFT finished it. No distortion of lower symmetry was looked for, except any that an order of spins or orbitals brings, so the crystal may be unstable against one.", "In our tests the cohesive energies of 22 transition metals missed by 0.4 eV per atom on average, and a compound carries its elements' errors in proportion.", "The states at the Fermi level are averaged over about 0.1 eV.", "The formation energy is relative to bcc V, fcc Pd (ferromagnetic in r²SCAN, unlike the real metal; the moments lower that metal by about 10 meV per Pd atom) and fcc Al.", "Our list of phases has no other structure of this formula, so none was compared.", "r²SCAN can give a metal moments that are too large, or that the real one lacks, and can choose the wrong order."], "values": {"formation_energy_eV_per_atom": -0.577, "energy_above_hull_meV_per_atom": 61, "cohesive_energy_eV_per_atom": 4.57, "band_gap_eV": 0.0, "states_at_fermi_level_per_eV_per_atom": 0.36, "unenhanced_sommerfeld_coefficient_mJ_per_K2_per_mol_of_atoms": 0.85, "density_g_per_cm3": 6.07, "volume_Å3_per_atom": 14.46, "magnetic_order": "antiferromagnetic", "kind_of_order_is_decided_in_this_method": true, "net_moment_μB_per_formula_unit": 0.0, "dimensions_of_bonding": 3, "is_polar": false, "nearest_neighbours_Å": {"Pd–Al": 2.65, "V–Al": 2.77}, "neighbours": {"V": "8 Al at 2.77 Å and 4 V at 2.80 Å [cuboctahedron]", "Pd": "8 Al at 2.65 Å and 4 Pd at 2.80 Å [cuboctahedron]", "Al": "4 Pd at 2.65 Å, 4 V at 2.77 Å and 4 Al at 2.80 Å [cuboctahedron]"}, "shortest_distances_of_other_pairs_Å": {"V–Pd": 3.7}, "lowest_mixture_of_other_formulas": [{"formula": "PdAl", "space_group": "P2_13", "share_of_atoms": 0.5, "formation_energy_eV_per_atom": -0.926, "structure_is_from": "the Materials Project"}, {"formula": "VAl", "space_group": "P2_1/m", "share_of_atoms": 0.5, "formation_energy_eV_per_atom": -0.351, "structure_is_from": "OQMD"}], "energy_above_that_mixture_meV_per_atom": 61}, "structure": {"cell": {"a": 2.797, "c": 7.397}, "sites": [["V", "1a", 0, 0, 0], ["Pd", "1b", 0, 0, 0.5], ["Al", "2h", 0.5, 0.5, 0.2621]], "relaxed_in": "r²SCAN", "before_relaxation": {"source": "a calculated one from the Alexandria database", "space_group": "P4/mmm", "cell": {"a": 2.808, "c": 7.356}, "sites": [["V", "1a", 0, 0, 0], ["Pd", "1b", 0, 0, 0.5], ["Al", "2h", 0.5, 0.5, 0.2568]]}}, "notes_on_the_results": {"notes": ["The hull is built from a list of measured and predicted phases of these elements, in the same method. Most of those were relaxed by a learned potential and then loosely by DFT, which in a few left the potential's cell as it was. Where a further search of such a phase's structure and magnetic order ended lower and lowers the hull, that result counts."]}, "run_times": {"relaxation_and_ground_state": ["The learned potential PET-OMat, first guess at the structure, which DFT may not use (4 atoms): 9 s on 4 vCPUs (Intel Xeon).", "r²SCAN single point, 18 runs: from 5 s (4 atoms, 144 k-points, spin-polarised) to 26 s (8 atoms, 324 k-points, spin-polarised, light settings) on 4 vCPUs (AMD EPYC), summing to 3.3 min.", "r²SCAN relaxation, 4 runs (4 atoms, 845 k-points, spin-polarised): from 14 s (5 steps) to 19 s (6 steps) on 4 vCPUs (AMD EPYC), summing to 65 s.", "r²SCAN relaxation, 3 runs (spin-polarised): from 9 s (8 atoms, 384 k-points, 6 steps) to 18 s (4 atoms, 3,888 k-points, 5 steps) on 16 vCPUs (AMD EPYC), summing to 38 s.", "r²SCAN single point, 2 runs (8 atoms, 400 k-points, spin-polarised, light settings): 35 to 72 s each on 4 vCPUs (AMD EPYC).", "r²SCAN single point with band energies (8 atoms, 810 k-points, bands at 175 k-points, spin-polarised): 15 s on 16 vCPUs (AMD EPYC).", "Together these used 39 vCPU-minutes."]}}